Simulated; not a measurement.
{"formula": "Mg3ZrNi8", "space_group": "P3m1", "property": "orbital make-up of the electronic states", "method": {"name": "r²SCAN, with Löwdin's projections of the states", "program": "our DFT code", "known_error": "In our tests on 61 crystals, our DFT code and VASP agreed within 0.05 eV on a centre and 1 point on a share nine times in ten, but another choice of orbitals often changes a share by 10 to 60% of itself, and typically moves a centre by 0.1 eV, or by 0.3 for an early metal's d and 0.7 for a metal's p."}, "notes": ["Our DFT code projects the states on free atoms' orbitals, made orthogonal by Löwdin's method, and our own script averages over energy, so counts and shares are approximate.", "A shell's centre is the mean energy of the middle 80% of its filled states, over all its element's atoms, and its marks are the means around their 10% and 90% points. Its count includes its share of the bonds, so a formally empty shell has one too.", "Energies are from the Fermi level, and states are counted down to −12 eV, or −17 for Zr 4d. A shell may have gaps between its marks, so its centre is a mean and needn't be a level. Weight in a distant band can pull a mark far out, and the centre too.", "Densities of states are of both spins, and are converged to about 5%, except beside narrow peaks and in dips. Those at the Fermi level are averaged over about 0.1 eV, so beside a steep edge they take in its tail.", "The rest of the states lies in shells that aren't named, such as most elements' outer s, or in no orbital, as between the atoms. Most metals' empty p shells aren't projected on, so their neighbours' counts and shares take in part of that weight."], "caution": "The crystal's structure or ground state is in some doubt; see the notes after the results.", "structure": {"cell": {"a": 4.791, "c": 7.834}, "sites": [["Mg", "1a", 0, 0, 0], ["Mg", "1a", 0, 0, 0.3666], ["Mg", "1b", "1/3", "2/3", 0.4762], ["Zr", "1b", "1/3", "2/3", 0.8534], ["Ni", "1c", "2/3", "1/3", 0.4262], ["Ni", "1c", "2/3", "1/3", 0.9267], ["Ni", "3d", 0.4983, 0.5017, 0.1747], ["Ni", "3d", 0.8351, 0.1649, 0.6771]], "relaxed_in": "r²SCAN", "starting_structure": "a calculated one from the Alexandria database"}, "values": {"filled_shells": {"Zr 4d": {"electrons_per_atom": 3.4, "centre_eV": -2.64, "lower_mark_eV": -4.6, "upper_mark_eV": -0.5}, "Ni 3d": {"electrons_per_atom": 8.9, "centre_eV": -1.93, "lower_mark_eV": -3.5, "upper_mark_eV": -0.5}}, "states_at_the_fermi_level_per_eV_per_atom": 0.72, "mean_states_per_eV_per_atom_in_ranges_from_the_fermi_level": {"−1.5 to 0 eV": 1.64, "−0.3 to 0 eV": 1.25, "0 to 0.3 eV": 0.6, "0 to 1.5 eV": 0.52}, "shares_at_the_fermi_level_percent": {"Ni 3d": 77, "Zr 4d": 8, "the rest": 15}, "states_at_the_fermi_level_per_eV_per_atom_of_its_element": {"Zr 4d": 0.68, "Ni 3d": 0.83}}, "ground_state": {"method": "r²SCAN", "program": "our DFT code", "energy_above_hull_meV_per_atom": 18, "magnetic_order": "none"}, "notes_on_the_results": {"notes": ["Within 1.5 eV of the Fermi level the density of states, per eV and atom and averaged over about 0.1 eV, is highest (2.40) at −0.85 eV. Within 1.5 eV of the Fermi level it is lowest (0.34) at the upper end of that range.", "The remaining notes are on the crystal's structure and ground state.", "Another structure of this formula, one from Alexandria in space group R3m, lies 14 meV per atom below the crystal."]}, "run_times": {"this_property": ["Our DFT code, r²SCAN single point with density of states (12 atoms, 405 k-points, 2,304-point k-mesh for the density of states): 38 s on 16 vCPUs (AMD EPYC)."]}}